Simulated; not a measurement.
{"fragment": "CCCHCHO", "formula": "C4H2O", "face": "Ir(100)", "about": "Part of a network of reactions for the thermal atomic layer deposition of Ir on itself. The slab was cut from the crystal at rev-vdW-DF2's lattice (a = 3.859 Å), and is 7.7 Å thick, with its lowest 60% of atoms held. In rev-vdW-DF2 its surface energy is 22% above that of the lowest face that was tried, (111). In rev-vdW-DF2's tests of this slab with Cl, CO and an adatom, a finer k-mesh than the energies' moved an energy of adsorption by up to 0.009 eV (0.5%), a wider cell (where the site was the same) by 0.02 eV (0.9%), and more held layers by 0.06 eV (3.3%), where the percentages are of those energies' mean size. This face is as it was cut. A real clean Ir(100) takes on a denser, nearly hexagonal top layer, which many adsorbates undo, and which wasn't calculated.", "method": "Plane-wave PAW DFT. rev-vdW-DF2 made the structures and vibrations, from starts that learned potentials proposed, and r²SCAN+rVV10, optB88-vdW and RPBE are single points on those structures. optB88-vdW is close kin to rev-vdW-DF2, so their agreement shows little, and RPBE has no dispersion, so it binds large fragments too weakly. A star marks what is adsorbed. Each fragment is alone in its cell on a clean face, where a film that grows is crowded and rough. Energies are electronic, with no zero-point energy unless they say so. The slab is Ir80, with its lowest 48 atoms held, in a cell of 1.19 nm² by 25 Å, with a dipole correction. Its k-mesh is 2×2 shifted for structures and 3×3 shifted for energies, which are extrapolated from a Gaussian smearing of 0.2 eV. Each energy had a search for lower electronic states. rev-vdW-DF2's also tested for a magnet, and the other methods have spin only where it found one. Free molecules and solids were relaxed in rev-vdW-DF2 too, in cells and meshes of their own, and each method has one cutoff for them and the slab. Atoms count as bonded within 1.22 times the sum of their covalent radii plus 0.1 Å, and hollows of different stacking aren't told apart. Wavenumbers are with the slab held still, so by the reduced mass the stretch of a bond to one of its atoms is too low, by up to about half where that atom is much the lighter.", "search": "The learned potential PET-MAD relaxed 112 starts, which were made by docking it at random sites. It then tried 96 changes to the lowest. Another learned potential relaxed 144 more starts. DFT relaxed 5 of the proposed structures.", "known_errors": ["Against 9 binding energies of H, O and small molecules on Ru, Rh and Ir, derived from measurements, the mean absolute error was 0.33 eV (29% of the mean size) in rev-vdW-DF2, 0.49 (43%) in r²SCAN+rVV10, 0.33 (29%) in optB88-vdW and 0.29 (25%) in RPBE. In rev-vdW-DF2, all of them were too strong. RPBE's error is mostly that of NH₃ and two alkanes, which it binds too weakly or not at all. In rev-vdW-DF2, 7 differences between them of over 0.2 eV (0.61 on average) were 25% off, and 100% had the right sign. So rev-vdW-DF2 missed our pass mark (0.2 eV and 25%, with differences under 50% off and 85% right in sign). Trends between faces are barely tested. No measured case had a halogen, a precursor or a large ligand, or was on Mo or a compound.", "A random 75 early fragments were searched again, about three times as hard and from another seed. In rev-vdW-DF2 that found a state over 0.1 eV lower (3% of a mean formation energy) in 6 of them, by at most 0.8 eV. The larger ones among them had had about 50 to 65 starts on PET-MAD, where later ones have 112."], "first_starts_that_became_something_else_on_PET-MAD": {"CCCCHO* + H*": 1}, "formation_energy_eV": {"reaction": "4 CH4(g) + H2O(g) → CCCHCHO* + 8 H2(g)", "rev-vdW-DF2": 4.17, "r²SCAN+rVV10": 4.56, "optB88-vdW": 4.27, "RPBE": 5.91, "range": "1.74 eV, 37% of their mean size (0.39 eV without RPBE)", "signs": "agree"}, "in_rev-vdW-DF2": {"bonded": "C to 2 Ir (×2); C to 1 Ir (×2); O to 1 Ir", "bonds_to_the_slab_Å": {"C1–Ir(s)": [2.01, 2.01], "C2–Ir(s)": [2.03, 2.17], "C3–Ir(s)": [2.19], "C5–Ir(s)": [2.21], "O7–Ir(s)": [2.0]}, "own_bonds_Å": {"C1–C2": 1.43, "C2–C3": 1.44, "C3–H4": 1.1, "C3–C5": 1.51, "C5–H6": 1.1, "C5–O7": 1.36}, "bader_charge_e": -0.87, "bader_charges_e": {"C1": -0.28, "C2": -0.24, "C3": -0.06, "H4": 0.08, "C5": 0.5, "H6": 0.07, "O7": -0.93}, "work_function_eV": {"clean": 5.81, "with_it": 5.44}, "d_band_centre_of_the_bonded_atoms_when_clean_eV": -2.02, "largest_move_of_a_slab_atom_Å": 0.13, "wavenumbers_cm-1": "163 190 272 355 388 432 454 502 528 559 685 787 867 872 1026 1089 1222 1267 1345 2935 3037", "poses_and_their_eV_above_it_on_the_structures_mesh": [["C to 2 Ir (×2); C to 1 Ir (×2); O to 1 Ir", 0.0], ["C to 2 Ir (×2); C to 1 Ir (×2); O to 2 Ir", 0.15], ["C to 2 Ir (×2); C to 1 Ir (×2); O to 2 Ir", 0.17], ["C to 3 Ir; C to 2 Ir; O to 1 Ir", 0.33], ["C to 4 Ir; C to 2 Ir; O to 2 Ir", 0.42]], "structure_Å": "C1 0.00 0.00 1.20; C2 -0.10 1.39 1.50; C3 0.80 2.36 2.06; H4 1.55 2.04 2.80; C5 0.52 3.84 2.00; H6 1.12 4.43 2.72; O7 -0.79 4.22 1.98; Ir(s) -1.37 -0.98 0.10; Ir(s) 1.37 -0.99 0.11; Ir(s) -1.46 1.74 0.04; Ir(s) 1.47 1.77 0.06; Ir(s) 1.36 4.45 0.06; Ir(s) -1.39 4.47 0.08"}, "run_times": ["a search for a fragment's poses with the learned potential PET-MAD (87 atoms): 528 s on 16 vCPUs (Intel Xeon).", "relaxations with a learned potential, and not DFT (87 atoms): 22 s on one shared H100.", "rev-vdW-DF2 relaxation of a slab, 6 runs (80 to 87 atoms): 58 to 186 s each on 16 vCPUs (AMD EPYC, Intel Xeon).", "rev-vdW-DF2 single point on a slab, with a search for lower electronic states, 3 runs (80 to 87 atoms): 29 to 641 s each on 16 vCPUs (AMD EPYC).", "r²SCAN+rVV10 single point on a slab, with a search for lower electronic states, 2 runs (80 to 87 atoms): 193 to 432 s each on 16 vCPUs (AMD EPYC, Intel Xeon).", "optB88-vdW single point on a slab, with a search for lower electronic states, 2 runs (80 to 87 atoms): 49 to 248 s each on 16 vCPUs (AMD EPYC, Intel Xeon).", "RPBE single point on a slab, with a search for lower electronic states, 2 runs (80 to 87 atoms): 56 to 64 s each on 16 vCPUs (AMD EPYC).", "rev-vdW-DF2 force constants of an adsorbate by finite differences in the DFT code, 2 runs (87 atoms): 609 to 1,096 s each on 16 vCPUs (AMD EPYC)."]}